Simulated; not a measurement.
{"formula": "CsSbH2Cl8", "space_group": "P-1", "property": "point defect", "of": {"defect": "interstitial Sb"}, "method": {"name": "HSE06 supercell at one k-point, with the atoms held where r²SCAN+rVV10 left them after a search in PBEsol, and corrected for its size", "program": "VASP 6.6.1, with our DFT code for the band gap and the permittivities, and pydefect 0.10.1 for the correction"}, "notes": ["Charges from +3 to −1 were calculated, in a supercell of 48 atoms whose images lie 10.8 Å apart. There, at one mean-value k-point, away from Γ, VASP relaxed 19 defect structures with PBEsol, and then, with r²SCAN+rVV10, the best at each charge that the defect held. A relaxation stops, often at its first step in the second functional, once it is predicted to gain under 4 meV more in the first or 8 meV in the second, and that gain is counted. One that runs out of steps may have up to 50 meV left. The size correction (after Kumagai and Oba) uses a static permittivity of 4.1 to 5.5 by axis.", "Each charge's spin was chosen at a k-point that splits degenerate levels, and in PBEsol unless another came close there, so a higher one may be the true one. Only its likeliest places were calculated, so a lower one may have been missed. Only the nearest neighbours are listed, so longer bonds may be left out.", "The remaining notes are on the crystal's structure and ground state.", "The gap of a halide in r²SCAN+rVV10 is typically 25 to 35% too narrow, by our tests."], "caution": "Some of these results are doubtful; see the notes after them.", "structure": {"cell": {"a": 6.291, "b": 6.366, "c": 8.009, "alpha": 75.46, "beta": 82.4, "gamma": 81.78}, "sites": [["Cs", "1a", 0, 0, 0], ["Sb", "1g", 0, 0.5, 0.5], ["H", "2i", 0.3918, 0.1917, 0.2722], ["Cl", "2i", 0.1089, 0.5453, 0.7629], ["Cl", "2i", 0.2154, 0.1492, 0.5417], ["Cl", "2i", 0.3016, 0.6706, 0.3413], ["Cl", "2i", 0.4527, 0.2182, 0.1073]], "relaxed_in": "r²SCAN+rVV10", "starting_structure": "a calculated one from the Alexandria database"}, "values": {"host_band_gap_eV": 3.4, "stable_charges": [3, 2, 1, 0, -1], "further_charges_may_be_stable": true, "transition_levels": [{"charges": "+3/+2", "above_valence_band_eV": 0.69, "below_conduction_band_eV": 2.7}, {"charges": "+2/+1", "above_valence_band_eV": 1.27, "below_conduction_band_eV": 2.12}, {"charges": "+1/0", "above_valence_band_eV": 2.13, "below_conduction_band_eV": 1.27}, {"charges": "0/-1", "above_valence_band_eV": 2.63, "below_conduction_band_eV": 0.76}]}, "ground_state": {"method": "r²SCAN+rVV10", "program": "our DFT code", "energy_above_hull_meV_per_atom": 10, "magnetic_order": "none"}, "notes_on_the_results": {"notes": ["VASP then ran HSE06 on five of the defect's structures and on the perfect cell, with the atoms held. Those are the states that were stable in r²SCAN or might become so, and the hybrid hasn't tested any other charge. The valence-band top is the perfect cell's highest level, moved by r²SCAN's step from its k-point to the true top, and the gap of 3.4 eV is HSE06's by our DFT code. These values leave out spin–orbit coupling, which hardly changes the ground state's gap.", "As the Fermi level rises through the gap, the defect's charge goes from +3 to +2, then +1, then 0, then −1. (+3/+2) lies 0.69 eV above the valence-band top and 2.70 eV below the conduction-band bottom. (+2/+1) lies 1.27 eV above the valence-band top and 2.12 eV below the conduction-band bottom. (+1/0) lies 2.13 eV above the valence-band top and 1.27 eV below the conduction-band bottom. (0/−1) lies 2.63 eV above the valence-band top and 0.76 eV below the conduction-band bottom.", "Counting from the valence-band top, the study from r²SCAN+rVV10's energies, in the same gap, has (+3/+2) at 0.59 eV; (+2/+1) at 1.27 eV; (+1/0) at 1.97 eV; (0/−1) at 2.60 eV.", "At a charge of +3, it has 6 Cl at 2.46 to 2.83 Å, and one H atom has moved 1.7 Å away from it. At a charge of +2, with one unpaired electron and 71% of the atoms' spin on one Sb and two Cl, it has 6 Cl at 2.45 to 2.95 Å, and 2 H atoms have moved 1.2 to 1.5 Å away from it. At a charge of +1, it has 5 Cl at 2.41 to 2.90 Å, and one H atom has moved 1.6 Å away from it. At a charge of 0, with one unpaired electron and 76% of the atoms' spin on one Sb and three Cl, it has 5 Cl at 2.43 to 2.87 Å, and one H atom has moved 1.5 Å away from it. At a charge of −1, it has 5 Cl at 2.41 to 2.92 Å and 1 H at 2.78 Å, and one H atom has moved 0.8 Å away from it.", "At a charge of +3, +1 and −1 at least one starting structure didn't settle, or rearranged the whole cell, and is left out. The search stops at a charge of +3, though the defect has more electrons to lose. So a level may be missing where the Fermi level is low.", "In the study in r²SCAN, the last hole at a charge of +3 is bound hardly more deeply, if at all, than one that traps itself in the perfect crystal, which gains 0.68 eV with its self-interaction avoided. So it may belong or pass to the host, and that charge may not be stable. In the study in r²SCAN, the last electron at a charge of −1 is bound hardly more deeply, if at all, than one that traps itself in the perfect crystal, which gains 0.70 eV with its self-interaction avoided. So it may belong or pass to the host, and that charge may not be stable. HSE06 often makes so wide a gap too narrow, by a few tenths of an eV or, in the widest, by over 2 eV, so levels may lie further from one edge or both than is given, and one just inside the true gap may be missed."], "on_the_method": {"known_error": "This sort of defect wasn't checked systematically, but donors' levels deeper than 0.1 eV were 0.3 eV from measured ones on average, and anion vacancies' 0.5 eV."}}, "run_times": {"this_property": ["Our DFT code, r²SCAN single point (12 atoms, 45 k-points): 7 s on 4 vCPUs (AMD EPYC).", "Our DFT code, r²SCAN single point (12 atoms, 144 k-points): 7 s on 16 vCPUs (AMD EPYC).", "Our DFT code, r²SCAN single point with band energies, 2 runs (12 atoms, 45 k-points): 6 s (bands at 145 k-points) and 8 s (bands at 67 k-points) on 16 vCPUs.", "Our DFT code, r²SCAN single point with band energies, 2 runs (12 atoms): 24 s (45 k-points, bands at 30 k-points) and 31 s (75 k-points, bands at 4 k-points) on 4 vCPUs (Intel Xeon).", "Our DFT code, HSE06 single point with band energies (12 atoms, 45 k-points, bands at 6 k-points): 2.8 min on 16 vCPUs (Intel Xeon).", "Our DFT code, r²SCAN DFPT Γ-point phonons, permittivity and Born charges with their ground state (12 atoms, 60 k-points, further k-points of its own for the field's response): 40 s on 16 vCPUs (AMD EPYC).", "pydefect, finite-size charge corrections, 25 runs: 2 to 4 s each on 4 vCPUs (AMD EPYC), summing to 73 s.", "Its runs, timed or not, include those on the perfect crystal, and the semilocal search for the defect's structures."]}}